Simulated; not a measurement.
{"formula": "Mg4In5Ga", "space_group": "P4/mmm", "property": "relaxed structure and formation energy", "method": {"name": "r²SCAN", "program": "dft", "known_error": "On alloys and other crystals with few anions or none in our tests, it missed measured formation enthalpies by 0.05 eV per atom and volumes by 1.5% on average. Its competing phases and elements may have used any of our builds. Put on one zero, their energies agreed within 0.13 meV per atom in nine of ten, but about one magnetic run in fifty ended in another state."}, "notes": ["The hull is built from a list of measured and predicted phases of these elements, in the same method. Most of those were relaxed by a learned potential and then loosely by DFT, which in a few left the potential's cell as it was.", "The states at the Fermi level are averaged over about 0.1 eV.", "A label such as Mg1 counts that element's sites, in the structure's order.", "The formation energy is relative to hcp Mg, tetragonal In and α-Ga."], "structure": {"cell": {"a": 3.226, "c": 21.667}, "sites": [["Mg", "2g", 0, 0, 0.1007], ["Mg", "2g", 0, 0, 0.3007], ["In", "1c", 0.5, 0.5, 0], ["In", "2h", 0.5, 0.5, 0.2008], ["In", "2h", 0.5, 0.5, 0.4021], ["Ga", "1b", 0, 0, 0.5]], "relaxed_in": "r²SCAN", "before_relaxation": {"source": "a calculated one from the Alexandria database", "space_group": "P4/mmm", "cell": {"a": 3.423, "c": 20.008}, "sites": [["Mg", "2g", 0, 0, 0.1002], ["Mg", "2g", 0, 0, 0.2999], ["In", "1c", 0.5, 0.5, 0], ["In", "2h", 0.5, 0.5, 0.1996], ["In", "2h", 0.5, 0.5, 0.4022], ["Ga", "1b", 0, 0, 0.5]]}}, "values": {"formation_energy_eV_per_atom": -0.087, "energy_above_hull_meV_per_atom": 42, "cohesive_energy_eV_per_atom": 2.25, "band_gap_eV": 0.0, "states_at_fermi_level_per_eV_per_atom": 0.37, "unenhanced_sommerfeld_coefficient_mJ_per_K2_per_mol_of_atoms": 0.88, "density_g_per_cm3": 5.46, "volume_Å3_per_atom": 22.55, "magnetic_order": "none", "dimensions_of_bonding": 3, "is_polar": false, "nearest_neighbours_Å": {"In–Ga": 3.11, "Mg–In": 3.14}, "neighbours": {"Mg1": "8 In (4 at 3.15 and 4 at 3.16 Å) and 4 Mg at 3.23 Å [cuboctahedron]", "Mg2": "8 In (4 at 3.14 and 4 at 3.17 Å) and 4 Mg at 3.23 Å [cuboctahedron]", "In1": "8 Mg at 3.16 Å and 4 In at 3.23 Å [cuboctahedron]", "In2": "8 Mg (4 at 3.14 and 4 at 3.15 Å) and 4 In at 3.23 Å [cuboctahedron]", "In3": "4 Ga at 3.11 Å, 4 Mg at 3.17 Å and 4 In at 3.23 Å [cuboctahedron]", "Ga": "8 In at 3.11 Å and 4 Ga at 3.23 Å [cuboctahedron]"}, "lowest_mixture_of_other_formulas": [{"formula": "Mg3In4", "space_group": "Cmmm", "share_of_atoms": 0.7, "formation_energy_eV_per_atom": -0.123, "structure_is_by_analogy": true}, {"formula": "MgInGa", "space_group": "F-43m", "share_of_atoms": 0.3, "formation_energy_eV_per_atom": -0.144, "structure_is_from": "Alexandria"}], "energy_above_that_mixture_meV_per_atom": 42}, "notes_on_the_results": {"notes": ["DFT reaches this structure both by itself and after a learned potential has taken the relaxation's first steps. No distortion of lower symmetry was looked for, except any that an order of spins or orbitals brings, so the crystal may be unstable against one.", "Another structure of this formula, one from Alexandria in space group P-1, is level with the crystal, and has nearly the same volume.", "No moments survive from a start with parallel spins."]}, "run_times": {"relaxation_and_ground_state": ["The learned potential PET-MAD, first guess at the structure, which DFT may not use (10 atoms): 13 s on 4 vCPUs (AMD EPYC).", "r²SCAN single point, 4 runs (10 atoms): from 12 s (144 k-points, light settings) to 23 s (144 k-points, spin-polarised, light settings) on 4 vCPUs (Intel Xeon), summing to 76 s.", "r²SCAN relaxation, 4 runs (10 atoms): from 13 s (72 k-points, 4 steps) to 46 s (162 k-points, 10 steps) on 4 vCPUs (Intel Xeon), summing to 99 s.", "r²SCAN relaxation (10 atoms, 484 k-points, 5 steps): 19 s on 16 vCPUs (Intel Xeon).", "r²SCAN single point with band energies (10 atoms, 196 k-points, bands at 120 k-points): 14 s on 16 vCPUs (Intel Xeon).", "Together these used 21 vCPU-minutes."]}}